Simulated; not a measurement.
{"step": "Si2H6* + F* → SiH3SiH2* + HF*", "face": "C49-TiSi₂(021)", "about": "Part of a network of reactions for the thermal atomic layer deposition of TiSi2 on itself. The slab was cut from the crystal at rev-vdW-DF2's lattice (a = 3.537, b = 13.585, c = 3.572 Å), and is 8.6 Å thick, with its lowest 56% of atoms held and Si outermost. In rev-vdW-DF2 it had the lowest surface energy, by only 0.1%, of 34 endings of 9 low-index faces that aren't polar, each in its smallest cell, at chemical potentials midway between those of the film's equilibria with its two neighbouring solids. In rev-vdW-DF2's tests of this slab with Cl, CO and an adatom, a finer k-mesh than the energies' moved an energy of adsorption by up to 0.010 eV (0.7%), a wider cell (where the site was the same) by 0.01 eV (0.8%), and more held layers by 0.04 eV (3.3%), where the percentages are of those energies' mean size. By rev-vdW-DF2's static energies this ending would take up more Si even at the film's Si-poor limit, so a lone fragment here binds to a face that would probably be partly covered. The solid TiSi2 of a cycle's reactions is the usual form, against which this one's static energy is -0.015 eV an atom in rev-vdW-DF2. The film is taken to be this form of the crystal, though it may grow in another, or be amorphous.", "method": "Plane-wave PAW DFT in our DFT code. rev-vdW-DF2 made the structures and vibrations, from starts that learned potentials proposed, and r²SCAN+rVV10, optB88-vdW and RPBE are single points on those structures. optB88-vdW is close kin to rev-vdW-DF2, so their agreement shows little, and RPBE has no dispersion, so it binds large fragments too weakly. A star marks what is adsorbed. Each fragment is alone in its cell on a clean face, where a film that grows is crowded and rough. Energies are electronic, with no zero-point energy unless they say so. The slab is Ti30Si60, with its lowest 50 atoms held, in a cell of 1.36 nm² by 27.5 Å, with a dipole correction. Its k-mesh is 2×2 shifted for structures and 3×3 for energies, which are extrapolated from a Gaussian smearing of 0.2 eV. Each energy had a search for lower electronic states. rev-vdW-DF2's also tested for a magnet, and the other methods have spin only where it found one. Wavenumbers are with the slab held still, so by the reduced mass the stretch of a bond to one of its atoms is too low, by up to about half where that atom is much the lighter. Reactants and products are each at their lowest found, and apart, from runs that aren't among those timed here. For a metal complex that any cycle doses, a whole silane, H2, O2, O3 and N2O, that is only among the forms in which it lands from the gas. Atoms count as bonded within 1.22 times the sum of their covalent radii plus 0.1 Å, and hollows of different stacking aren't told apart.", "search": "The learned potential PET-MAD began 18 scans and 40 guesses with the bonds half made, and refined the lowest, which it also tried at 24 other places. Another learned potential climbed from 32 copies of the lowest tops. DFT tried 3 of the lowest paths, and a lower one may exist. Moves between sites and conformers are taken to be faster than the step. One calculator jumped between all these structures, which is the likely cause of any warning on its trajectory's energy.", "known_errors": ["Against 15 barriers of small molecules on Ru, Rh, Ir and NiAl, derived from measurements (three are those of functionals that match molecular beams, one of them RPBE), the mean absolute error was 0.41 eV (46% of the mean size) in rev-vdW-DF2, 0.50 (55%) in r²SCAN+rVV10, 0.35 (39%) in optB88-vdW and 0.16 (18%) in RPBE. On average rev-vdW-DF2 put the 7 from the gas 0.56 eV (77%) too low, the 5 splittings on the surface 0.29 eV (31%) too low and the 3 recombinations 0.28 eV (22%) too high. In rev-vdW-DF2, 29 differences between them of over 0.2 eV (0.87 on average) were 58% off, and 86% had the right sign. So rev-vdW-DF2 missed our pass mark (0.2 eV and 25%, with differences under 50% off and 85% right in sign). RPBE met it. Trends between faces are barely tested. No measured case had a halogen, a precursor or a large ligand, or was on Mo or a silicide.", "A random 162 steps were searched again on PET-MAD alone, about three times as hard and from another seed. In rev-vdW-DF2 its top was over 0.1 eV lower (about 14% of a typical barrier) in 24, and that much higher in 11. Only 10 of the lower ones were converged saddles that lead to the products, and those were at most 0.5 eV lower.", "As a test of the program alone, VASP made r²SCAN+rVV10 single points on the same structures for 1099 steps of smaller fragments without spin. Its barriers differed from our DFT code's by a mean 0.004 eV (0.6% of their mean size), and by at most 0.03."], "outcome": "The top is a saddle that was converged on DFT's forces, with a negative curvature along its mode. DFT relaxations from its two sides gave the structures before and after it. Those could stop at 0.05 eV/Å, so either may be a shelf and no true minimum.", "top_above_the_reactants_eV": {"rev-vdW-DF2": 1.38, "r²SCAN+rVV10": 1.41, "optB88-vdW": 1.42, "RPBE": 1.31, "range": "0.11 eV, 8% of their mean size (0.04 eV without RPBE)"}, "reaction_energy_eV": {"rev-vdW-DF2": 0.28, "r²SCAN+rVV10": 0.34, "optB88-vdW": 0.5, "RPBE": 0.31, "range": "0.22 eV, 62% of their mean size (0.22 eV without RPBE)", "signs": "agree"}, "rates": {"about": "By transition-state theory, at kT/h over the highest in free energy of the top and the two sides, with no tunnelling, diffusion or count of equivalent paths. Where two fragments meet, a constant is per site, and is to be multiplied by both coverages. The adsorbate's atoms vibrate harmonically on a rigid slab, with imaginary modes and those under 50 cm⁻¹ raised to that, which understates the entropy of what is loosely bound.", "°C": [200, 300, 400], "forward": {"rev-vdW-DF2_zero_point_change_to_the_top_eV": -0.09, "rev-vdW-DF2_prefactor_over_the_top_at_300_°C_per_s": "6.0e+12", "log10_rate_constant_per_s": {"rev-vdW-DF2": [-1.0, 1.5, 3.2], "r²SCAN+rVV10": [-1.4, 1.2, 2.9], "optB88-vdW": [-1.4, 1.1, 2.9], "RPBE": [-0.2, 2.1, 3.7], "range": [1.2, 1.0, 0.8], "range_without_RPBE": [0.4, 0.4, 0.3]}}, "backward": {"rev-vdW-DF2_zero_point_change_to_the_top_eV": -0.11, "rev-vdW-DF2_prefactor_over_the_top_at_300_°C_per_s": "1.0e+13", "log10_rate_constant_per_s": {"rev-vdW-DF2": [2.5, 4.4, 5.7], "r²SCAN+rVV10": [2.7, 4.5, 5.8], "optB88-vdW": [4.2, 5.8, 6.9], "RPBE": [3.5, 5.2, 6.4], "range": [1.7, 1.4, 1.2], "range_without_RPBE": [1.7, 1.4, 1.2]}}}, "in_rev-vdW-DF2": {"apart": {"Si2H6*": "Si to 1 Ti; H to 1 Ti", "F*": "F to 1 Si and 1 Ti", "HF*": "no bond to the slab", "SiH3SiH2*": "Si to 1 Si and 1 Ti; H to 1 Ti (×2); Si to 1 Ti"}, "along_the_path": {"before": {"eV_against_the_top_on_the_structures_mesh": -1.3, "parting_Si1–H2_Å": 1.5, "forming_H2–F9_Å": 2.88, "bonded": "F to 1 Si and 1 Ti"}, "top": {"eV_against_the_top_on_the_structures_mesh": 0.0, "parting_Si1–H2_Å": 1.8, "forming_H2–F9_Å": 1.28, "bonded": "Si to 1 Si; H to 1 Si; F to 1 Ti"}, "after": {"eV_against_the_top_on_the_structures_mesh": -0.56, "parting_Si1–H2_Å": 2.55, "forming_H2–F9_Å": 0.98, "bonded": "Si to 1 Si and 1 Ti; H to 1 Ti; F to 1 Ti"}}, "at_the_top": {"bonds_to_the_slab_Å": {"Si1–Si(s)": [2.61], "H2–Si(s)": [1.87], "F9–Ti(s)": [2.04]}, "own_bonds_Å": {"Si1–H2": 1.8, "Si1–H3": 1.49, "Si1–H4": 1.49, "Si1–Si5": 2.36, "Si5–H6": 1.49, "Si5–H7": 1.5, "Si5–H8": 1.49}, "bader_charge_e": -0.44, "bader_charges_e": {"Si1": 1.44, "H2": -0.06, "H3": -0.63, "H4": -0.64, "Si5": 2.08, "H6": -0.63, "H7": -0.64, "H8": -0.64, "F9": -0.72}, "work_function_eV": {"clean": 4.95, "with_it": 4.64}, "d_band_centre_of_the_bonded_atoms_when_clean_eV": 1.01, "largest_move_of_a_slab_atom_Å": 0.33, "wavenumbers_cm-1": "897i 29 57 67 106 117 172 183 299 324 383 411 461 480 634 677 739 828 871 911 915 950 2134 2141 2155 2168 2182", "structure_Å": "Si1 0.00 0.00 2.14; H2 0.68 1.24 1.03; H3 -1.39 0.40 2.51; H4 0.08 -1.48 1.99; Si5 1.63 0.77 3.67; H6 1.34 2.18 4.04; H7 1.57 -0.10 4.89; H8 2.98 0.65 3.04; F9 1.37 2.32 1.09; Si(s) -0.14 0.39 -0.43; Ti(s) 1.71 2.57 -0.91"}}, "notes": ["Si2H6* is taken as it lands from the gas, with no full bond from its Si to the slab. A form with one may be much lower, and may be the one in which it lands on another face."], "run_times": ["a search for a fragment's poses with the learned potential PET-MAD (98 atoms): 341 s on 16 vCPUs (AMD EPYC).", "a search for a step's saddles with the learned potential PET-MAD (99 atoms): 2,148 s on 16 vCPUs (AMD EPYC).", "rev-vdW-DF2 search for a saddle and its ends in our DFT code, with the learned potential PET-MAD choosing the steps, 2 runs (99 atoms): 856 to 6,436 s each on 16 vCPUs (AMD EPYC, Intel Xeon).", "rev-vdW-DF2 relaxation of a slab in our DFT code (90 atoms): 52 s on 16 vCPUs (Intel Xeon).", "rev-vdW-DF2 single point on a slab in our DFT code, with a search for lower electronic states, 3 runs (90 to 99 atoms): 22 to 367 s each on 16 vCPUs (AMD EPYC).", "r²SCAN+rVV10 single point on a slab in our DFT code, with a search for lower electronic states, 2 runs (90 to 99 atoms): 124 to 182 s each on 16 vCPUs (AMD EPYC).", "optB88-vdW single point on a slab in our DFT code, with a search for lower electronic states, 2 runs (90 to 99 atoms): 66 to 68 s each on 16 vCPUs (AMD EPYC, Intel Xeon).", "RPBE single point on a slab in our DFT code, with a search for lower electronic states, 2 runs (90 to 99 atoms): 37 to 38 s each on 16 vCPUs (AMD EPYC).", "searches for saddles and their ends with a learned potential, and not DFT (99 atoms): 28 s on one shared H100.", "rev-vdW-DF2 force constants of an adsorbate by finite differences in our DFT code, 2 runs (99 atoms): 669 to 943 s each on 16 vCPUs (Intel Xeon)."]}